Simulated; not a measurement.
{"formula": "PbAlBrCl4", "space_group": "C2/m", "property": "orbital make-up of the electronic states", "method": {"name": "r²SCAN+rVV10, with Löwdin's projections of the states", "program": "our DFT code", "known_error": "In our tests on 61 crystals, our DFT code and VASP agreed within 0.05 eV on a centre and 1 point on a share nine times in ten, but another choice of orbitals often changes a share by 10 to 60% of itself, and typically moves a centre by 0.1 eV, or by 0.3 for an early metal's d and 0.7 for a metal's p."}, "notes": ["Our DFT code projects the states on free atoms' orbitals, made orthogonal by Löwdin's method, and our own script averages over energy, so counts and shares are approximate.", "A shell's centre is the mean energy of the middle 80% of its filled states, over all its element's atoms, and its marks are the means around their 10% and 90% points. Its count includes its share of the bonds, so a formally empty shell has one too.", "Energies are from the valence-band top, and states are counted down to −17 eV. A shell may have gaps between its marks, so its centre is a mean and needn't be a level. Weight in a distant band can pull a mark far out, and the centre too.", "The shares of the highest filled and the lowest empty state are means over any states that are degenerate with them. Those within 0.3 eV can differ, since a flatter band nearby can outweigh that state.", "The rest of the states lies in shells that aren't named, such as most elements' outer s, or in no orbital, as between the atoms.", "These states are calculated without spin–orbit coupling, which would split Br 4p and Pb 6p.", "The remaining notes are on the crystal's structure and ground state.", "Without spin–orbit coupling, the gap in r²SCAN+rVV10 of a halide of Tl or Pb is typically about 10% too narrow.", "With spin–orbit coupling a gap in r²SCAN+rVV10 is usually too narrow, so it needn't be nearer the real one than the gap without."], "values": {"filled_shells": {"Pb 6s": {"electrons_per_atom": 2.0, "centre_eV": -5.96, "lower_mark_eV": -7.5, "upper_mark_eV": -0.5}, "Pb 6p": {"electrons_per_atom": 1.3, "centre_eV": null, "lower_mark_eV": null, "upper_mark_eV": -0.6}, "Al 3p": {"electrons_per_atom": 1.4, "centre_eV": null, "lower_mark_eV": null, "upper_mark_eV": -2.5}, "Br 4p": {"electrons_per_atom": 5.4, "centre_eV": -0.78, "lower_mark_eV": -2.7, "upper_mark_eV": -0.3}, "Cl 3p": {"electrons_per_atom": 5.5, "centre_eV": -2.17, "lower_mark_eV": -4.1, "upper_mark_eV": -1.1}}, "shares_within_0.3_eV_of_the_valence_band_top_percent": {"Br 4p": 57, "Cl 3p": 21, "Pb 6s": 14, "Pb 6p": 6, "the rest": 1}, "shares_within_0.3_eV_of_the_conduction_band_bottom_percent": {"Pb 6p": 69, "Cl 3p": 5, "Al 3p": 4, "Br 4p": 3, "the rest": 18}, "shares_of_the_highest_filled_state_percent": {"Br 4p": 51, "Cl 3p": 26, "Pb 6s": 16, "Pb 6p": 5, "the rest": 1}, "shares_of_the_lowest_empty_state_percent": {"Pb 6p": 72, "Cl 3p": 5, "Al 3p": 3, "Br 4p": 1, "the rest": 19}}, "structure": {"cell": {"a": 11.539, "b": 9.179, "c": 9.506, "beta": 112.48}, "sites": [["Pb", "4i", 0.0629, 0, 0.2388], ["Al", "4i", 0.3534, 0, 0.6521], ["Br", "4i", 0.1732, 0, 0.0208], ["Cl", "4i", 0.1601, 0, 0.6255], ["Cl", "4i", 0.3434, 0, 0.4219], ["Cl", "8j", 0.0424, 0.3181, 0.2177]], "relaxed_in": "r²SCAN+rVV10", "starting_structure": "a calculated one from the Alexandria database"}, "ground_state": {"method": "r²SCAN+rVV10", "program": "our DFT code", "energy_above_hull_meV_per_atom": 56, "magnetic_order": "none"}, "notes_on_the_results": {"notes": ["Part of Pb 6p lies far down, among the s bands, which pull its lower mark down to −13.9 eV, and can pull its centre too, which comes out at −3.63 eV, so neither is given as a value.", "Part of Al 3p lies far down, among the s bands, which pull its lower mark down to −14.6 eV, and can pull its centre too, which comes out at −7.94 eV, so neither is given as a value."]}, "run_times": {"this_property": ["Our DFT code, r²SCAN+rVV10 single point with density of states (14 atoms, 48 k-points, 448-point k-mesh for the density of states): 45 s on 16 vCPUs (Intel Xeon)."]}}